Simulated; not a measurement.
{"formula": "Sr3Mg2Cu2P4", "space_group": "P-3m1", "property": "refractive index and optical absorption", "method": {"name": "r²SCAN by independent particles, moved to HSE06's gap, without excitons, local fields, phonons or spin–orbit coupling", "program": "dft", "known_error": "In our tests on 54 crystals with direct gaps over 1.2 eV, it missed the refractive index measured below the gap by 3% on average, while Abbe numbers were about a quarter too high, and absorption near the edge was often only half the measured."}, "notes": ["The onsets share the error of HSE06's gap. In our tests on 80 compounds of Cu or Ag, HSE06 missed the measured gap by 0.35 eV on average, and was usually too narrow."], "caution": "Some of these results are doubtful; see the notes after them.", "structure": {"cell": {"a": 4.19, "c": 15.743}, "sites": [["Sr", "1a", 0, 0, 0], ["Sr", "2c", 0, 0, 0.2664], ["Mg", "2d", "1/3", "2/3", 0.4406], ["Cu", "2d", "1/3", "2/3", 0.8665], ["P", "2d", "1/3", "2/3", 0.1332], ["P", "2d", "1/3", "2/3", 0.6093]], "relaxed_in": "r²SCAN", "starting_structure": "a calculated one, made by putting other elements into a structure from the Materials Project or the Crystallography Open Database and relaxing it with the learned potential PET-OMat"}, "values": {"refractive_index_at_long_wavelengths": 2.92, "electronic_permittivity": 8.55, "refractive_index_at_589_nm": 3.54, "refractive_index_at_589_nm_by_polarisation": {"across c": 3.7, "along c": 3.2}, "birefringence_at_long_wavelengths": 0.216, "birefringence_at_589_nm": 0.502, "abbe_number": null, "onset_of_direct_absorption_at_1_per_μm_eV": 1.87, "onset_above_band_gap_eV": 0.89, "onset_of_direct_absorption_at_10_per_μm_eV": 2.39, "direct_absorption_at_589_nm_per_μm": 2.9, "efficiency_of_an_ideal_solar_cell_0.5_μm_thick_by_direct_absorption_percent": 11.6}, "ground_state": {"method": "r²SCAN", "program": "dft", "energy_above_hull_meV_per_atom": 11, "magnetic_order": "none"}, "notes_on_the_results": {"notes": ["Every transition is moved up by 0.33 eV, which makes the least direct gap 1.65 eV, as in HSE06. The band gap in HSE06 is 0.98 eV, and without phonons nothing is absorbed between the two.", "The transition across r²SCAN's least direct gap, at Γ, is allowed: its Kane energy 2|p|²/m is 1.78 eV, as a mean over polarisations (2.7 across c and 0.00 along c). That is summed over the 2 transitions within about 0.03 eV of the lowest.", "Some polarisation reaches 1 per μm at 1.86 eV, and at 2.40 eV all of them do, a spread of 0.55 eV. By axis, it is first reached at 1.86 eV across c and 2.40 eV along c.", "Up to 9 eV, the mean ε₂, smoothed, has peaks of 13 at 2.9 eV, 9.3 at 5.5 eV and 9.4 at 6.2 eV.", "Light of 589 nm lies above the direct gap, so the index there is the real part of a complex one, which we haven't tested and which can change fast with the wavelength. The mean index rises by 0.5688 from 656 to 486 nm, for an Abbe number of 4.5, which doesn't count, since the crystal absorbs at or near those wavelengths.", "Sunlight (AM1.5G) offers 49.4 mA/cm² above the band gap of 0.98 eV, of which a film 500 nm thick on a mirror, with no reflection at its front, absorbs 19.0 by direct transitions. With only the radiative loss of a perfect absorber with that gap, a film's efficiency would be 11.6%. With so indirect a gap a real film also absorbs with a phonon's help, as silicon does, and could be far more efficient.", "The remaining notes are on the crystal's structure and ground state.", "At its size, the gap in r²SCAN is typically 20 to 40% too narrow, by our tests, and can be under half the real one."]}, "run_times": {"this_property": ["HSE06 single point with band energies (11 atoms, 98 k-points, bands at 2 k-points): 29 s on 16 vCPUs (AMD EPYC).", "r²SCAN single point with independent-particle optics, 2 runs (11 atoms, 225 k-points): 18 s (1 k-point for the optics, 32 empty bands) and 3.9 min (61 empty bands) on 4 vCPUs (AMD EPYC).", "Together these used 24 vCPU-minutes."]}}